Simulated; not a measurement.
{"formula": "Ba4In2Te2S5", "space_group": "P4/mbm", "property": "core-level binding energy in X-ray photoemission", "of": {"line": "S 2p3/2"}, "method": {"name": "HSE06 without the valence electrons' spin–orbit coupling, with a core electron taken out of one atom in a supercell of 52 atoms, and the valence electrons relaxed (ΔSCF)", "program": "dft", "known_error": "In our tests without moments, this calculation in HSE06 missed 25 measured lines of B to Ti by 0.45 eV on average, mostly on the low side."}, "notes": ["The hole leaves the supercell charged. The DFT code adds 0.31 eV for its periodic images, with the electrons' permittivity of 5.7 to 6.2 that it gives in r²SCAN.", "Counted from the valence band's top, an energy tells as much of that top as of the atom's charge, and a spectrum that is counted from the Fermi level would lie higher.", "If the valence band's top is mainly of the p states of Te, spin–orbit coupling would raise it, and the energy with it, by tenths of an eV.", "The sites of S are numbered as the structure lists them, and a value without a site is the mean over its atoms.", "The energies are the calculation's own, with no measured line to set their scale. In the supercell, the DFT code's search for a lower state of the electrons was off. Satellites, vibrations and surfaces are left out.", "The remaining notes are on the crystal's structure and ground state.", "The gap in r²SCAN+rVV10 is typically 20 to 30% too narrow, by our tests.", "With spin–orbit coupling a gap in r²SCAN+rVV10 is usually too narrow, so it needn't be nearer the real one than the gap without."], "values": {"binding_energy_from_the_valence_band_top_eV": 159.6, "binding_energy_from_the_valence_band_top_by_site_eV": {"S1": 158.81, "S2": 159.8}, "counted_from": "the valence band's top"}, "structure": {"cell": {"a": 8.37, "c": 11.042}, "sites": [["Ba", "4e", 0, 0, 0.2815], ["Ba", "4g", 0.1576, 0.6576, 0], ["In", "4f", 0, 0.5, 0.3396], ["Te", "4h", 0.185, 0.685, 0.5], ["S", "2a", 0, 0, 0], ["S", "8k", 0.3433, 0.8433, 0.1952]], "relaxed_in": "r²SCAN+rVV10", "starting_structure": "a calculated one from the Materials Project"}, "ground_state": {"method": "r²SCAN+rVV10", "program": "dft", "energy_above_hull_meV_per_atom": 0, "magnetic_order": "none"}, "notes_on_the_results": {"notes": ["The same calculation in plain r²SCAN gives a mean of 161.96 eV. Part of that difference is the core's own, and alike in all of the element's crystals."]}, "run_times": {"this_property": ["HSE06 single point (26 atoms, 2×2×2 k-mesh): 24 s on 16 vCPUs (AMD EPYC).", "r²SCAN DFPT permittivity and Born charges with their ground state (26 atoms, 36 k-points, further k-points of its own for the field's response): 39 s on 16 vCPUs (AMD EPYC).", "pydefect, image-charge correction: 1 s on 4 vCPUs (Intel Xeon).", "HSE06 ΔSCF core-level binding energy from a ground state and a spin-polarised core-hole run, 2 runs (52 atoms, 4 k-points): 10 to 19 min each on 32 vCPUs.", "r²SCAN+rVV10 single point (26 atoms, 2×2×2 k-mesh): 19 s on 4 vCPUs (AMD EPYC).", "r²SCAN single point (26 atoms, 2×2×2 k-mesh): 17 s on 4 vCPUs (AMD EPYC).", "r²SCAN ΔSCF core-level binding energy from a ground state and a spin-polarised core-hole run, 2 runs (52 atoms, 4 k-points): 63 to 68 s each on 16 vCPUs (AMD EPYC).", "Together these used 16 vCPU-hours."]}}